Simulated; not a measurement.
{"formula": "TiFePt14", "space_group": "P4/mmm", "property": "Bader charges", "method": {"name": "r²SCAN, with Bader's analysis of the density", "program": "our DFT code", "known_error": "In our tests on over 100 crystals, our DFT code's and VASP's mean charges of an element differed by 0.01 e in the median, and by about 0.3 e at most, in perchlorates, where our DFT code's match a calculation with all the electrons."}, "notes": ["Sites are numbered by element in the order of the structure's list, and are given only where an element's atoms differ by 0.05 e or more.", "A Bader charge is not an oxidation state: in a salt it's usually smaller, and in an alloy it also counts how the atoms share the space.", "Our own script averages the atoms' charges, and gives any maximum of the density on a bond between two like atoms of a non-metal or metalloid to those atoms.", "Electrons between the atoms, as in an electride, count as an atom's unless the density has a maximum there.", "The values leave out spin–orbit coupling.", "The remaining notes are on the crystal's structure and ground state.", "r²SCAN puts the magnetic metals Cr, Fe and Co too low in energy beside many of their compounds, so one that has been made can seem unstable, most of all where that element is among its competing phases.", "r²SCAN can give a metal moments that are too large, or that the real one lacks, and can choose the wrong order."], "caution": "The crystal's structure or ground state is in some doubt; see the notes after the results.", "structure": {"cell": {"a": 5.532, "c": 7.886}, "sites": [["Ti", "1a", 0, 0, 0], ["Fe", "1c", 0.5, 0.5, 0], ["Pt", "1b", 0, 0, 0.5], ["Pt", "1d", 0.5, 0.5, 0.5], ["Pt", "2e", 0, 0.5, 0.5], ["Pt", "2f", 0, 0.5, 0], ["Pt", "8r", 0.2499, 0.2499, 0.2411]], "relaxed_in": "r²SCAN", "starting_structure": "a calculated one from the Alexandria database"}, "values": {"mean_charges_e": {"Ti": 1.7, "Fe": 1.06, "Pt": -0.2}, "charges_of_unlike_sites_e": {"Pt1": -0.04, "Pt2": -0.09, "Pt3": -0.06, "Pt4": -0.33, "Pt5": -0.23}, "mean_basin_volumes_Å3": {"Ti": 8.5, "Fe": 9.4, "Pt": 16.0}}, "ground_state": {"method": "r²SCAN", "program": "our DFT code", "energy_above_hull_meV_per_atom": 37, "magnetic_order": "ferromagnetic", "kind_of_order_is_decided_in_this_method": false}, "notes_on_the_results": {"notes": ["The remaining notes are on the crystal's structure and ground state.", "The magnetic order is undecided, since the lowest states are too close to rank with confidence."]}, "run_times": {"this_property": ["Our DFT code, r²SCAN single point with Bader charges (16 atoms, 864 k-points, spin-polarised): 1.7 min on 16 vCPUs (Intel Xeon)."]}}